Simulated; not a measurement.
{"formula": "TaNiPt14", "space_group": "P4/mmm", "property": "relaxed structure and formation energy", "method": {"name": "r²SCAN", "program": "our DFT code", "known_error": "On magnetic metals in our tests, it missed measured formation enthalpies by 0.08 eV per atom and volumes by 2% on average. Its competing phases and elements may have used any of our builds. Put on one zero, their energies agreed within 0.13 meV per atom in nine of ten, but about one magnetic run in fifty ended in another state."}, "notes": ["A learned potential took the relaxation's first steps, and DFT finished it. No distortion of lower symmetry was looked for, except any that an order of spins or orbitals brings, so the crystal may be unstable against one.", "The values with spin–orbit coupling rest on a further run, with no atom moved and the spins started along c. All the others leave it out. In our tests on six compounds, our DFT code and VASP differed by 0.01 eV per atom on average in the coupling's effect on the formation energy.", "The hull is built from a list of measured and predicted phases of these elements, in the same method. Most of those were relaxed by a learned potential and then loosely by DFT, which in a few left the potential's cell as it was.", "In our tests the cohesive energies of 22 transition metals missed by 0.4 eV per atom on average, and a compound carries its elements' errors in proportion.", "The states at the Fermi level are averaged over about 0.1 eV.", "A label such as Pt1 counts that element's sites, in the structure's order.", "The formation energy is relative to bcc Ta, ferromagnetic fcc Ni and fcc Pt.", "Our list of phases has no other structure of this formula, so none was compared.", "r²SCAN can give a metal moments that are too large, or that the real one lacks, and can choose the wrong order."], "values": {"formation_energy_eV_per_atom": -0.239, "energy_above_hull_meV_per_atom": 38, "cohesive_energy_eV_per_atom": 6.0, "band_gap_eV": 0.0, "states_at_fermi_level_per_eV_per_atom": 1.12, "unenhanced_sommerfeld_coefficient_mJ_per_K2_per_mol_of_atoms": 2.64, "density_g_per_cm3": 20.35, "volume_Å3_per_atom": 15.15, "magnetic_order": "antiferromagnetic", "kind_of_order_is_decided_in_this_method": true, "net_moment_μB_per_formula_unit": 0.0, "formation_energy_with_spin_orbit_eV_per_atom": -0.227, "band_gap_with_spin_orbit_eV": 0.0, "states_at_fermi_level_with_spin_orbit_per_eV_per_atom": 1.06, "dimensions_of_bonding": 3, "is_polar": false, "nearest_neighbours_Å": {"Ni–Pt": 2.73, "Pt–Pt": 2.73, "Ta–Pt": 2.74}, "neighbours": {"Ta": "12 Pt (8 at 2.74 and 4 at 2.77 Å) [cuboctahedron]", "Ni": "12 Pt (8 at 2.73 and 4 at 2.77 Å) [cuboctahedron]", "Pt1, Pt2 and Pt3": "12 Pt at 2.77 to 2.83 Å [cuboctahedron]", "Pt4": "8 Pt at 2.73 Å, 2 Ta at 2.77 Å and 2 Ni at 2.77 Å [cuboctahedron]", "Pt5": "1 Ni at 2.73 Å, 10 Pt at 2.73 to 2.83 Å and 1 Ta at 2.74 Å [cuboctahedron]"}, "shortest_distances_of_other_pairs_Å": {"Ta–Ni": 3.92}, "lowest_mixture_of_other_formulas": [{"formula": "TaPt8", "space_group": "I4/mmm", "share_of_atoms": 0.562, "formation_energy_eV_per_atom": -0.445, "structure_is_by_analogy": true}, {"formula": "NiPt5", "space_group": "Cmmm", "share_of_atoms": 0.375, "formation_energy_eV_per_atom": -0.07, "structure_is_from": "Alexandria"}, {"formula": "Pt", "share_of_atoms": 0.062}], "energy_above_that_mixture_meV_per_atom": 38}, "structure": {"cell": {"a": 5.547, "c": 7.877}, "sites": [["Ta", "1a", 0, 0, 0], ["Ni", "1c", 0.5, 0.5, 0], ["Pt", "1b", 0, 0, 0.5], ["Pt", "1d", 0.5, 0.5, 0.5], ["Pt", "2e", 0, 0.5, 0.5], ["Pt", "2f", 0, 0.5, 0], ["Pt", "8r", 0.2509, 0.2509, 0.2415]], "relaxed_in": "r²SCAN", "before_relaxation": {"source": "a calculated one from the Alexandria database", "space_group": "P4/mmm", "cell": {"a": 5.633, "c": 7.837}, "sites": [["Ta", "1a", 0, 0, 0], ["Ni", "1c", 0.5, 0.5, 0], ["Pt", "1b", 0, 0, 0.5], ["Pt", "1d", 0.5, 0.5, 0.5], ["Pt", "2e", 0, 0.5, 0.5], ["Pt", "2f", 0, 0.5, 0], ["Pt", "8r", 0.2506, 0.2506, 0.2422]]}}, "run_times": {"relaxation_and_ground_state": ["The learned potential PET-OMat, first guess at the structure, which DFT may not use (16 atoms): 12 s on 4 vCPUs (AMD EPYC).", "Our DFT code, r²SCAN single point (16 atoms, 36 k-points, spin-polarised): 51 s on 4 vCPUs (Intel Xeon).", "Our DFT code, r²SCAN single point, 5 runs (spin-polarised): from 29 s (16 atoms, 245 k-points, light settings) to 2.8 min (16 atoms, 864 k-points) on 16 vCPUs, summing to 6.3 min.", "Our DFT code, r²SCAN relaxation, 2 runs (16 atoms, spin-polarised, 5 steps): 52 s (150 k-points) and 3.0 min (864 k-points) on 16 vCPUs (AMD EPYC).", "Our DFT code, r²SCAN single point, 2 runs (16 atoms, light settings): 34 s (245 k-points) and 56 s (192 k-points, spin-polarised) on 4 vCPUs (Intel Xeon).", "Our DFT code, r²SCAN single point, 6 runs (spin-polarised): from 16 s (32 atoms, 100 k-points, light settings) to 4.7 min (32 atoms, 432 k-points) on 16 vCPUs, summing to 8.1 min.", "Our DFT code, r²SCAN relaxation (32 atoms, 432 k-points, spin-polarised, 4 steps): 3.3 min on 16 vCPUs (Intel Xeon).", "Our DFT code, r²SCAN single point with band energies (32 atoms, 432 k-points, bands at 69 k-points, spin-polarised): 3.4 min on 16 vCPUs (Intel Xeon).", "Our DFT code, r²SCAN single point with density of states (32 atoms, 36 k-points, 288-point k-mesh for the density of states, spin-polarised): 61 s on 16 vCPUs (Intel Xeon).", "Our DFT code, r²SCAN+SOC single point with density of states (32 atoms, 36 k-points, 288-point k-mesh for the density of states): 5.1 min on 16 vCPUs (Intel Xeon).", "Together these used 8.4 vCPU-hours."]}}